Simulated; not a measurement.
{"formula": "AuScO3", "space_group": "Cmmm", "property": "relaxed structure and formation energy", "method": {"name": "r²SCAN", "program": "our DFT code", "known_error": "On oxides and halides in our tests, it missed measured formation enthalpies by 0.07 eV per atom and volumes by 1% on average. Its competing phases and elements may have used any of our builds. Put on one zero, their energies agreed within 0.13 meV per atom in nine of ten, but about one magnetic run in fifty ended in another state."}, "notes": ["A learned potential took the relaxation's first steps, and DFT finished it. No distortion of lower symmetry was looked for, except any that an order of spins or orbitals brings, so the crystal may be unstable against one.", "The values with spin–orbit coupling rest on a further run, with no atom moved. All the others leave it out. In our tests on six compounds, our DFT code and VASP differed by 0.01 eV per atom on average in the coupling's effect on the formation energy.", "The hull is built from a list of measured and predicted phases of these elements, in the same method. Most of those were relaxed by a learned potential and then loosely by DFT, which in a few left the potential's cell as it was.", "In our tests the cohesive energies of 22 transition metals missed by 0.4 eV per atom on average, and a compound carries its elements' errors in proportion.", "A label such as Au1 counts that element's sites, in the structure's order.", "The formation energy is relative to fcc Au, hcp Sc (ferromagnetic in r²SCAN, unlike the real metal; the moments lower that metal by about 40 meV per Sc atom) and O₂ molecules.", "Our list of phases has no other structure of this formula, so none was compared."], "caution": "Some of these results are doubtful; see the notes after them.", "values": {"formation_energy_eV_per_atom": -1.964, "energy_above_hull_meV_per_atom": 49, "cohesive_energy_eV_per_atom": 5.16, "band_gap_eV": 1.0, "gap_is_direct": false, "least_direct_gap_eV": 1.26, "density_g_per_cm3": 7.49, "volume_Å3_per_atom": 12.86, "magnetic_order": "none", "formation_energy_with_spin_orbit_eV_per_atom": -1.984, "band_gap_with_spin_orbit_eV": 1.0, "least_direct_gap_with_spin_orbit_eV": 1.27, "dimensions_of_bonding": 3, "is_polar": false, "nearest_neighbours_Å": {"Au–O": 1.96, "Sc–O": 2.04}, "neighbours": {"Au1": "4 O at 2.06 Å [AuO₄ square, angles 80 to 100°]", "Au2": "4 O at 1.96 Å [AuO₄ square]", "Sc": "6 O (4 at 2.04 and 2 at 2.35 Å) [ScO₆ octahedron, uneven bonds, angles 78 to 102°]", "O1": "2 Au at 2.06 Å (100° apart) and 2 Sc at 2.35 Å", "O2": "1 Au at 1.96 Å and 2 Sc at 2.04 Å"}, "shortest_distances_of_other_pairs_Å": {"Au–Au": 3.16, "Sc–Sc": 3.16, "Au–Sc": 3.59}, "lowest_mixture_of_other_formulas": [{"formula": "Au3ScO6", "space_group": "C2/m", "share_of_atoms": 0.667, "formation_energy_eV_per_atom": -1.09, "structure_is_by_analogy": true}, {"formula": "Sc2O3", "space_group": "Ia-3", "share_of_atoms": 0.333, "formation_energy_eV_per_atom": -3.857, "structure_is_from": "the Materials Project"}], "energy_above_that_mixture_meV_per_atom": 49}, "structure": {"cell": {"a": 8.07, "b": 10.085, "c": 3.159}, "sites": [["Au", "2a", 0, 0, 0], ["Au", "2b", 0.5, 0, 0], ["Sc", "4f", 0.25, 0.25, 0.5], ["O", "4j", 0, 0.1312, 0.5], ["O", "8p", 0.1697, 0.3604, 0]], "relaxed_in": "r²SCAN", "before_relaxation": {"source": "a calculated one from the Alexandria database", "space_group": "Cmmm", "cell": {"a": 8.197, "b": 10.168, "c": 3.203}, "sites": [["Au", "2a", 0, 0, 0], ["Au", "2b", 0.5, 0, 0], ["Sc", "4f", 0.25, 0.25, 0.5], ["O", "4j", 0, 0.1326, 0.5], ["O", "8p", 0.1697, 0.3593, 0]]}}, "notes_on_the_results": {"notes": ["Through its 4 O, Au1 shares edges with 2 Au, and corners with 8 Sc. Through its 4 O, Au2 shares corners with 8 Sc. Through its 6 O, Sc shares edges with 2 Sc, and corners with 8 Au and 2 Sc (Sc–O–Sc 119°).", "No moments survive from a start with parallel spins.", "The band gap is indirect, from the zone-boundary point k = (0, 0, 0.5) to the zone-boundary point k = (0, 1, 0.5). The least direct gap lies at a point near k = (0, 0.4, 0.5). Here k is in the reciprocal axes of the conventional cell.", "In our tests on compounds of Rh, Ir, Pd, Pt or Au with oxygen or a halogen, so narrow a gap in r²SCAN was typically 45 to 65% narrower than HSE06's, which may itself be too wide."]}, "run_times": {"relaxation_and_ground_state": ["The learned potential PET-MAD, first guess at the structure, which DFT may not use (10 atoms): 9 s on 4 vCPUs (Intel Xeon).", "Our DFT code, r²SCAN single point, 3 runs (10 atoms): from 10 s (72 k-points, spin-polarised) to 16 s (300 k-points) on 4 vCPUs (AMD EPYC), summing to 37 s.", "Our DFT code, r²SCAN relaxation (10 atoms, 150 k-points, 6 steps): 17 s on 4 vCPUs (AMD EPYC).", "Our DFT code, r²SCAN single point with band energies, 3 runs (10 atoms, 72 k-points): from 8 s (bands at 10 k-points) to 13 s (bands at 104 k-points) on 4 vCPUs (AMD EPYC), summing to 31 s.", "Our DFT code, r²SCAN+SOC single point with band energies (10 atoms, 48 k-points, bands at 14 k-points): 27 s on 4 vCPUs (AMD EPYC).", "Together these used 8.1 vCPU-minutes."]}}